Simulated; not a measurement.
{"formula": "K5CaTaP4", "space_group": "Cc", "property": "refractive index and optical absorption", "method": {"name": "r²SCAN+rVV10 by independent particles, moved to HSE06's gap, without excitons, local fields, phonons or spin–orbit coupling", "program": "dft", "known_error": "In our tests on 54 crystals with direct gaps over 1.2 eV, it missed the refractive index measured below the gap by 3% on average, while Abbe numbers were about a quarter too high, and absorption near the edge was often only half the measured."}, "notes": ["The onsets share the error of HSE06's gap. In our tests on 150 semiconductors to which it gave 1 to 4 eV, HSE06 missed the measured gap by 0.3 eV on average, and was up to about 1 eV too narrow in ionic ones.", "Coordinates of k are in the reciprocal axes of the conventional cell.", "The remaining notes are on the crystal's structure and ground state.", "The gap in r²SCAN+rVV10 is typically 20 to 30% too narrow, by our tests."], "values": {"refractive_index_at_long_wavelengths": 2.37, "electronic_permittivity": 5.63, "refractive_index_at_589_nm": 2.78, "refractive_index_at_589_nm_by_polarisation": {"along b": 2.72, "at 29° from c": 2.79, "at 25° from a": 2.83}, "birefringence_at_long_wavelengths": 0.064, "birefringence_at_589_nm": 0.11, "abbe_number": null, "onset_of_direct_absorption_at_1_per_μm_eV": 2.22, "onset_above_band_gap_eV": 0.17, "onset_of_direct_absorption_at_10_per_μm_eV": 2.6, "direct_absorption_at_589_nm_per_μm": 0, "efficiency_of_an_ideal_solar_cell_0.5_μm_thick_by_direct_absorption_percent": 16.8}, "structure": {"cell": {"a": 10.007, "b": 17.415, "c": 7.503, "beta": 94.18}, "sites": [["K", "4a", 0, 0.0284, 0], ["K", "4a", 0.0062, 0.3612, 0.3111], ["K", "4a", 0.231, 0.4287, 0.7615], ["K", "4a", 0.2924, 0.068, 0.3425], ["K", "4a", 0.2972, 0.2643, 0.4978], ["Ca", "4a", 0.1997, 0.2353, 0.0059], ["Ta", "4a", 0.0035, 0.1717, 0.6047], ["P", "4a", -0.0017, 0.3004, 0.7164], ["P", "4a", 0.0241, 0.1738, 0.2885], ["P", "4a", 0.1965, 0.109, 0.745], ["P", "4a", 0.2971, 0.3897, 0.1695]], "relaxed_in": "r²SCAN+rVV10", "starting_structure": "a guess, made by putting other elements into another crystal's structure, and relaxing or resizing it with learned potentials"}, "ground_state": {"method": "r²SCAN+rVV10", "program": "dft", "energy_above_hull_meV_per_atom": 0, "magnetic_order": "none"}, "notes_on_the_results": {"notes": ["Every transition is moved up by 0.52 eV, which makes the least direct gap 2.16 eV, as in HSE06. The band gap in HSE06 is 2.05 eV, and without phonons nothing is absorbed between the two.", "The transition across r²SCAN+rVV10's least direct gap, at the zone-boundary point k = (0, 1, 0), is weak: its Kane energy 2|p|²/m is 0.01 eV, as a mean over polarisations. The first transition at that point whose mean Kane energy is 1 eV or more lies 0.98 eV higher.", "The polarisations' onsets lie close together: their spread, from where one reaches 1 per μm to where all do, is 0.05 eV.", "Up to 9 eV, the mean ε₂, smoothed by 0.1 eV, has peaks of 6.6 at 3.4 eV and 6.0 at 4.8 eV.", "The mean index rises by 0.5013 from 656 to 486 nm, for an Abbe number of 3.6, which doesn't count, since the crystal absorbs at or near those wavelengths.", "Sunlight (AM1.5G) offers 13.5 mA/cm² above the band gap of 2.05 eV, of which a film 500 nm thick on a mirror, with no reflection at its front, absorbs 10.5 by direct transitions. With only the radiative loss of a perfect absorber with that gap, a film's efficiency would be 16.8%."]}, "run_times": {"this_property": ["HSE06 single point with band energies (22 atoms, 3×3×3 k-mesh, bands at 6 k-points): 66 s on 32 vCPUs (Intel Xeon).", "r²SCAN+rVV10 single point with independent-particle optics (22 atoms, 36 k-points, 223 bands, k·p interpolation between the k-points): 78 s on 16 vCPUs (Intel Xeon).", "r²SCAN+rVV10 single point with independent-particle optics (22 atoms, 36 k-points, 1 k-point for the optics, 61 empty bands): 44 s on 16 vCPUs (Intel Xeon).", "Together these used 68 vCPU-minutes."]}}